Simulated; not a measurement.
{"formula": "TlBaPSe4", "space_group": "P2_1/m", "property": "electric field gradients and quadrupole couplings", "method": {"name": "r²SCAN+rVV10", "program": "dft", "known_error": "In our tests on 74 crystals, 83 quadrupole couplings of various elements lay typically 10% from the measured ones, and within 25% four times in five, though small ones can be far off."}, "notes": ["The gradients are for atoms at rest. Vzz is the tensor's principal value of largest size. A coupling is the size of eQVzz/h, for the isotope's tabulated quadrupole moment Q (Stone, IAEA, INDC(NDS)-0833, 2021). A site's number counts its element's sites in the structure's order.", "Spin–orbit coupling is left out, which can move the gradients at and beside Tl. In our tests it moved some heavy elements' by next to nothing, and Bi's in Bi₂Se₃ by over half.", "We haven't compared a gradient at Tl with measurement, so the known error doesn't cover it.", "The remaining notes are on the crystal's structure and ground state.", "The gap in r²SCAN+rVV10 is typically 20 to 30% too narrow, by our tests."], "caution": "Some of these results are doubtful; see the notes after them.", "values": {"sites": {"Tl": {"Vzz_1e21_V_per_m2": -3.46, "asymmetry": 0.82}, "Ba": {"Vzz_1e21_V_per_m2": -6.04, "asymmetry": 0.05, "Vzz_axis": "at 13° to its shortest bond (to Se)", "isotope": "137Ba", "quadrupole_coupling_size_MHz": 34.5, "highest_NQR_line_MHz": 17.2}, "P": {"Vzz_1e21_V_per_m2": 1.13, "asymmetry": 0.49}, "Se1": {"Vzz_1e21_V_per_m2": 44.1, "asymmetry": 0.05}, "Se2": {"Vzz_1e21_V_per_m2": 46.6, "asymmetry": 0.1}, "Se3": {"Vzz_1e21_V_per_m2": 42.8, "asymmetry": 0.06}}}, "structure": {"cell": {"a": 6.859, "b": 6.985, "c": 9.107, "beta": 108.26}, "sites": [["Tl", "2e", 0.2055, 0.25, 0.414], ["Ba", "2e", 0.281, 0.25, 0.9627], ["P", "2e", 0.6825, 0.25, 0.7749], ["Se", "2e", 0.8293, 0.25, 0.0322], ["Se", "2e", 0.9007, 0.25, 0.6447], ["Se", "4f", 0.4779, 0.5015, 0.7172]], "relaxed_in": "r²SCAN+rVV10", "starting_structure": "a calculated one from the Alexandria database"}, "ground_state": {"method": "r²SCAN+rVV10", "program": "dft", "energy_above_hull_meV_per_atom": 9, "magnetic_order": "none"}, "notes_on_the_results": {"notes": ["Where the asymmetry is near 1, Vzz's sign and axis say little."]}, "run_times": {"this_property": ["r²SCAN+rVV10 single point with electric field gradients (14 atoms, 96 k-points): 9 s on 16 vCPUs (AMD EPYC)."]}}